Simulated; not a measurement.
{"formula": "Cu2MgO4", "space_group": "I4_1/a", "property": "refractive index and optical absorption", "method": {"name": "r²SCAN by independent particles, moved to HSE06's gap, without excitons, local fields, phonons or spin–orbit coupling", "program": "dft"}, "notes": ["The onsets share the error of HSE06's gap. In our one test on a compound with trivalent Cu, Ag or Au, the mixed-valent AgO, HSE06's gap was a few tenths of an eV narrower than the measured one, though it often overstates other metals' gaps between d levels.", "The remaining notes are on the crystal's structure and ground state.", "In our tests on oxides and fluorides of Cu or Ag that is beyond divalent, the gap in r²SCAN was typically 45 to 65% narrower than HSE06's, which may itself be too wide."], "caution": "Some of these results are doubtful; see the notes after them.", "structure": {"origin_choice": 2, "cell": {"a": 5.368, "c": 9.313}, "sites": [["Cu", "8c", 0, 0, 0], ["Mg", "4b", 0, 0.25, 0.625], ["O", "16f", 0.1569, 0.0468, 0.8272]], "relaxed_in": "r²SCAN", "starting_structure": "a calculated one from the Alexandria database"}, "values": {"refractive_index_at_long_wavelengths": 2.76, "electronic_permittivity": 7.6, "refractive_index_at_589_nm": 3.21, "refractive_index_at_589_nm_by_polarisation": {"across c": 2.98, "along c": 3.64}, "birefringence_at_long_wavelengths": 0.525, "birefringence_at_589_nm": 0.663, "abbe_number": null, "onset_of_direct_absorption_at_1_per_μm_eV": 2.31, "onset_above_band_gap_eV": 0.19, "onset_of_direct_absorption_at_10_per_μm_eV": 2.69, "direct_absorption_at_589_nm_per_μm": 0, "efficiency_of_an_ideal_solar_cell_0.5_μm_thick_by_direct_absorption_percent": 15.7}, "ground_state": {"method": "r²SCAN", "program": "dft", "energy_above_hull_meV_per_atom": 12, "magnetic_order": "none"}, "notes_on_the_results": {"notes": ["The shift to HSE06's gap, of 1.12 eV, is probably set by d or f levels. It would then be false for the other transitions, and this spectrum far from the real one.", "Every transition is moved up by 1.12 eV, which makes the least direct gap 2.13 eV, as in HSE06. That is also its band gap, to within 0.02 eV.", "The transition across r²SCAN's least direct gap, at Γ, is forbidden or nearly so: its Kane energy 2|p|²/m is under 0.01 eV. The first transition at that point whose mean Kane energy is 1 eV or more lies 2.77 eV higher.", "The polarisations' onsets lie close together: their spread, from where one reaches 1 per μm to where all do, is 0.05 eV.", "Up to 9 eV, the mean ε₂, smoothed, has a peak of 18 at 3.8 eV.", "The mean index rises by 0.5749 from 656 to 486 nm, for an Abbe number of 3.9, which doesn't count, since the crystal absorbs at or near those wavelengths.", "Sunlight (AM1.5G) offers 12.1 mA/cm² above the band gap of 2.12 eV, of which a film 500 nm thick on a mirror, with no reflection at its front, absorbs 9.4. With only the radiative loss of a perfect absorber with that gap, a film's efficiency would be 15.7%. That is as uncertain as the absorption near the edge.", "The shift exceeds the gap that it corrects, so the strength of the absorption near the edge is uncertain.", "If this gap lies between the filled and the empty d levels of Cu, HSE06 may overstate it, since in pyrite it sets such levels over 1 eV farther apart than GW does (Zhang and Jiang, 2021, Front. Chem. 9, 747972). The onsets would then be too high, and the index too low.", "In hindsight, the test on AgO probably shows no error of HSE06's."], "on_the_method": {"known_error": "In our test on pyrite, in which so large a shift was set by d levels, this method put the edge of absorption over 1 eV too high."}}, "run_times": {"this_property": ["HSE06 single point with band energies (14 atoms, 5×5×5 k-mesh, bands at 1 k-point): 22 s on 16 vCPUs (AMD EPYC).", "r²SCAN single point with independent-particle optics, 2 runs (14 atoms, 245 k-points): 10 s (1 k-point for the optics, 18 empty bands) and 2.0 min (34 empty bands) on 4 vCPUs (AMD EPYC).", "Together these used 15 vCPU-minutes."]}}